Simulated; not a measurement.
{"formula": "Ba3FeUS6", "space_group": "R-3c", "property": "refractive index and optical absorption", "method": {"name": "r²SCAN+rVV10 by independent particles, moved to HSE06's gap, without excitons, local fields, phonons or spin–orbit coupling", "program": "dft", "known_error": "We have no test on magnets, and in our tests on 54 other crystals with direct gaps over 1.2 eV, it missed the refractive index measured below the gap by 3% on average."}, "notes": ["Spin–orbit coupling, which is left out, splits a partly filled f shell, and may change the gap and this spectrum markedly.", "HSE06 can open a false gap in a magnetic chalcogenide, pnictide or intermetallic compound of V, Cr, Fe, Co or Ni that is really a metal, or make a real gap far too wide: in one of our tests three times the measured one.", "The onsets share the error of HSE06's gap. We have no test on such magnets, and in our tests on four magnetic dioxides of actinides HSE06 missed the measured gap by 0.3 eV on average.", "The remaining notes are on the crystal's structure and ground state.", "A partly filled 5f shell has several states in r²SCAN, and a calculation can end in one that is up to 0.1 eV per atom above the lowest, with another gap and another ranking of the magnetic orders.", "The ground state's moments on uranium are the spins alone, without the orbital moments that spin–orbit coupling brings. The real moments on uranium, and their order, may be quite different, or they may vanish.", "r²SCAN puts the filled 5f levels of uranium too high and the empty ones too low, so the real gap may be much wider than r²SCAN's.", "r²SCAN+rVV10 can choose the wrong magnetic order, or give one to a crystal that really has none."], "caution": "Some of these results are doubtful; see the notes after them.", "structure": {"cell": {"a": 12.07, "c": 13.343}, "sites": [["Ba", "18e", 0.3788, 0, 0.25], ["Fe", "6b", 0, 0, 0], ["U", "6a", 0, 0, 0.25], ["S", "36f", 0.026, 0.1794, 0.3852]], "relaxed_in": "r²SCAN+rVV10", "starting_structure": "a calculated one from the Materials Project"}, "values": {"refractive_index_at_long_wavelengths": 2.34, "electronic_permittivity": 5.47, "refractive_index_at_589_nm": 2.49, "refractive_index_at_589_nm_by_polarisation": {"across c": 2.38, "along c": 2.69}, "birefringence_at_long_wavelengths": 0.213, "birefringence_at_589_nm": 0.337, "abbe_number": null, "onset_of_direct_absorption_at_1_per_μm_eV": 2.36, "onset_above_band_gap_eV": 0.08, "onset_of_direct_absorption_at_10_per_μm_eV": 2.85, "direct_absorption_at_589_nm_per_μm": 0, "efficiency_of_an_ideal_solar_cell_0.5_μm_thick_by_direct_absorption_percent": 12.1}, "ground_state": {"method": "r²SCAN+rVV10", "program": "dft", "energy_above_hull_meV_per_atom": 0, "magnetic_order": "antiferromagnetic", "kind_of_order_is_decided_in_this_method": false}, "notes_on_the_results": {"notes": ["Every transition is moved up by 1.85 eV, which makes the least direct gap 2.36 eV, as in HSE06. The band gap in HSE06 is 2.28 eV, and without phonons nothing is absorbed between the two.", "The transition across r²SCAN+rVV10's least direct gap is weak: its Kane energy 2|p|²/m is 0.03 eV, as a mean over polarisations (0.04 across c and 0.00 along c). No transition at that point up to 3.0 eV higher has a mean Kane energy of 1 eV.", "Some polarisation reaches 1 per μm at 2.36 eV, and at 2.84 eV all of them do, a spread of 0.48 eV. By axis, it is first reached at 2.36 eV across c and 2.49 eV along c. In between, the strongest absorption falls back to 1.2 per μm, at 2.61 eV.", "Up to 9 eV, the mean ε₂, smoothed, has peaks of 2.4 at 3.0 eV, 3.6 at 4.6 eV, 5.7 at 6.4 eV and 8.6 at 8.6 eV.", "The mean index rises by 0.1595 from 656 to 486 nm, for an Abbe number of 9.3, which doesn't count, since the crystal absorbs at or near those wavelengths.", "Sunlight (AM1.5G) offers 9.2 mA/cm² above the band gap of 2.28 eV, of which a film 500 nm thick on a mirror, with no reflection at its front, absorbs 6.6 by direct transitions. With only the radiative loss of a perfect absorber with that gap, a film's efficiency would be 12.1%. That is as uncertain as the absorption near the edge.", "The shift exceeds the gap that it corrects, so the strength of the absorption near the edge is uncertain. Where that absorption is strong, the index is uncertain too, even at long wavelengths. In a magnet one shift for all transitions is crude, and those within an ion's own shell, which colour many such crystals, are missing. Its magnetic order, with its orbitals, has less symmetry than the given structure, and so adds to any difference between polarisations. Domains, or warmth, would average that part out. With uranium, spin–orbit coupling could lower the edge by anything from almost nothing to about 1.2 eV, depending on which states form it. If p, d or f levels of uranium form a band edge, spin–orbit coupling mixes them, which can brighten a weak or forbidden transition, though not one that parity forbids, and can shrink the spread between polarisations. r²SCAN+rVV10 misplaces the f levels of uranium, so the transitions from or to them are unreliable.", "The order of its spins splits polarisations that the given structure makes alike, so the spread of the onsets is unsure, and the birefringence may owe something to that order.", "The remaining notes are on the crystal's structure and ground state.", "The magnetic order is undecided, since the lowest states are too close to rank with confidence.", "The gap depends on the order: in r²SCAN+rVV10 and on the same k-points, another state, with a net moment of 2.0 μB per formula unit, has a gap that is 0.09 eV narrower.", "In its magnetic order, a distortion shifts atoms by up to 0.03 Å, which is averaged out in the structure that is given.", "The ground state's band edges weren't searched for again with spin–orbit coupling, so its gap with that may be too wide."]}, "run_times": {"this_property": ["HSE06 single point with band energies, 2 runs (44 atoms, 4 k-points, bands at 6 k-points, spin-polarised): 28 to 37 min each on 32 vCPUs (AMD EPYC).", "PBEsol+U single point, 2 runs (44 atoms, 4 k-points, spin-polarised): 11 to 15 min each on 4 vCPUs (AMD EPYC).", "PBEsol+U search for the lowest filling of the orbitals (44 atoms, 4 k-points, spin-polarised, light settings): 26 min on 16 vCPUs (Intel Xeon).", "r²SCAN+rVV10 single point with independent-particle optics (44 atoms, 45 k-points, 330 empty bands, spin-polarised): 81 min on 32 vCPUs (AMD EPYC).", "r²SCAN+rVV10 single point with independent-particle optics (44 atoms, 45 k-points, 1 k-point for the optics, 193 empty bands, spin-polarised): 7.1 min on 16 vCPUs (AMD EPYC).", "Together these used 88 vCPU-hours."]}}